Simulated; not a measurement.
{"formula": "C18H14O2S2", "space_group": "P-1", "property": "orbital make-up of the electronic states", "method": {"name": "r²SCAN+rVV10, with Löwdin's projections of the states", "program": "our DFT code", "known_error": "In our tests on 61 crystals, our DFT code and VASP agreed within 0.05 eV on a centre and 1 point on a share nine times in ten, but another choice of orbitals often changes a share by 10 to 60% of itself, and typically moves a centre by 0.1 eV, or by 0.3 for an early metal's d and 0.7 for a metal's p."}, "notes": ["Our DFT code projects the states on free atoms' orbitals, made orthogonal by Löwdin's method, and our own script averages over energy, so counts and shares are approximate.", "A shell's centre is the mean energy of the middle 80% of its filled states, over all its element's atoms, and its marks are the means around their 10% and 90% points. Its count includes its share of the bonds, so a formally empty shell has one too.", "Energies are from the valence-band top, and states are counted down to −12 eV. A shell may have gaps between its marks, so its centre is a mean and needn't be a level. Weight in a distant band can pull a mark far out, and the centre too.", "The shares of the highest filled and the lowest empty state are means over any states that are degenerate with them. Those within 0.3 eV can differ, since a flatter band nearby can outweigh that state.", "The rest of the states lies in shells that aren't named, such as most elements' outer s, or in no orbital, as between the atoms."], "caution": "Some of these results are doubtful; see the notes after them.", "values": {"filled_shells": {"C 2p": {"electrons_per_atom": 2.7, "centre_eV": -5.72, "lower_mark_eV": -9.6, "upper_mark_eV": -1.9}, "H 1s": {"electrons_per_atom": 0.7, "centre_eV": -6.79, "lower_mark_eV": -10.2, "upper_mark_eV": -3.8}, "O 2p": {"electrons_per_atom": 4.6, "centre_eV": -4.19, "lower_mark_eV": -7.4, "upper_mark_eV": -1.4}, "S 3p": {"electrons_per_atom": 3.8, "centre_eV": -4.31, "lower_mark_eV": -8.4, "upper_mark_eV": -1.9}}, "shares_within_0.3_eV_of_the_valence_band_top_percent": {"C 2p": 87, "O 2p": 6, "S 3p": 6, "the rest": 1}, "shares_within_0.3_eV_of_the_conduction_band_bottom_percent": {"C 2p": 77, "S 3p": 11, "O 2p": 10, "the rest": 2}, "shares_of_the_highest_filled_state_percent": {"C 2p": 86, "S 3p": 7, "O 2p": 6, "the rest": 1}, "shares_of_the_lowest_empty_state_percent": {"C 2p": 77, "S 3p": 11, "O 2p": 10, "the rest": 2}}, "structure": {"cell": {"a": 3.784, "b": 9.793, "c": 10.636, "alpha": 112.28, "beta": 91.45, "gamma": 93.22}, "sites": [["C", "2i", 0.0198, 0.4229, 0.4742], ["C", "2i", 0.0629, 0.8275, 0.7053], ["C", "2i", 0.0674, 0.9116, 0.252], ["C", "2i", 0.1084, 0.0736, 0.8584], ["C", "2i", 0.1031, 0.6729, 0.6517], ["C", "2i", 0.1807, 0.9282, 0.8343], ["C", "2i", 0.1816, 0.646, 0.1652], ["C", "2i", 0.1982, 0.784, 0.2645], ["C", "2i", 0.3399, 0.5302, 0.1935], ["H", "2i", 0.0597, 0.6223, 0.065], ["H", "2i", 0.1809, 0.1679, 0.9517], ["H", "2i", 0.1603, 0.3801, 0.5405], ["H", "2i", 0.2429, 0.6329, 0.7203], ["H", "2i", 0.3175, 0.8924, 0.9059], ["H", "2i", 0.3292, 0.7996, 0.3619], ["H", "2i", 0.4524, 0.5652, 0.2997], ["O", "2i", 0.3584, 0.4021, 0.1135], ["S", "2i", 0.1356, 0.0821, 0.3857]], "relaxed_in": "r²SCAN+rVV10", "starting_structure": "a measured one from the Crystallography Open Database"}, "ground_state": {"method": "r²SCAN+rVV10", "program": "our DFT code", "energy_above_hull_meV_per_atom": 237, "magnetic_order": "none"}, "notes_on_the_results": {"notes": ["What a shell has below the lowest energy that is counted, as in the 2s bands of N, O and F, is left out, so its count can be short. That limit may run through a band here, so the marks and centres of H 1s may depend on it.", "The remaining notes are on the crystal's structure and ground state.", "Its volume ends 8% smaller than in the measured structure from which it began. The calculation leaves out thermal and zero-point expansion.", "In our tests on crystals of molecules, so narrow a gap in r²SCAN+rVV10 was typically 25 to 40% narrower than HSE06's, which may itself be too narrow."]}, "run_times": {"this_property": ["Our DFT code, r²SCAN+rVV10 single point with density of states (36 atoms, 96 k-points, 540-point k-mesh for the density of states): 62 s on 16 vCPUs (AMD EPYC)."]}}